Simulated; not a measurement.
{"material": "amorphous P₀.₇Lu₀.₃O₂.₂ on GaN", "family": "amorphous insulators on GaN and silicon carbide", "design": {"channel": "GaN", "host": "P", "guest": "Lu", "share": 0.3, "nitrogen": 0}, "what": "one cell of amorphous P₀.₇Lu₀.₃O₂.₂", "formula": "Lu10O75P24", "method": "Quenched from the melt with the learned potential PET-MAD, which also gave the vibrations, and relaxed with its cell in r²SCAN (our DFT code). The gap with vibrations is from one snapshot, so its difference from the gap at rest is noisy. A gap is at Γ. It passes over one filled level for every 20 anions, and up to as many empty ones that are spread over fewer than ten atoms. The optical permittivity is from r²SCAN in VASP.", "check_against_measurements": {"summary": "Barriers for holes were compared with 18 photoemission values from three groups, mostly of simple oxides on GaN. A change of insulator within one group's values was 0.63 eV off, against 1.03 eV for predicting no change, but among the metal oxides alone it was hardly better than predicting no change. Barriers for electrons failed the same check (1.6 eV off, no better than no change), and oxynitrides, the interface's own dipole and the other properties are unchecked.", "properties": {"barrier for holes": {"bar": "missed, with an error in a change of 0.63 eV, where 0.5 was allowed and predicting no change gives 1.03", "least_change_taken_as_resolved": "0.65 eV"}}, "failed": {"barrier for electrons": "an error in a change of 1.63 eV, against a bar of 0.50 and 1.60 for predicting no change"}}, "known_limit": "Against 12 measured cases on GaN and SiC, ten of this method's conduction edges were within about 0.8 eV, as often high as low. MgO's was about 3 eV too low, and that of an oxide of Al and Ti 1.5 eV too high. So a change in the barrier for electrons between insulators was no better than predicting none.", "caveats": ["By our own rule, a cell is partly crystallised if its cations' strongest Bragg peak is over half a perfect crystal's. Glassy ones have 0.15 to 0.4 of it, and some lie between.", "The hybrid's gaps of these glasses can miss those of real films by about 2 eV either way. Silica's is 9.9 eV against a measured 8.9 (Afanas'ev and Stesmans, 2000), and MgO's barriers on GaN are 2.3 eV for holes and 0.1 for electrons, against a measured 1.2 and 2.8 (Supardan and colleagues, 2019)."], "quench_ps": 14.1, "partly_crystallised": false, "density_g_cm3": 3.452, "optical_permittivity_zz": 2.246, "gap_ev": {"r2scan": 5.689, "hse06": 6.816, "dielectric_dependent_pbe0": 9.615, "dielectric_dependent_pbe0_with_vibrations": 9.198}, "cations": {"Lu": {"anions_around": 6.2, "median_bond_angstrom": 2.225}, "P": {"anions_around": 4.0, "median_bond_angstrom": 1.52}}, "largest_force_left_ev_angstrom": 0.045, "structure_from_learned_potential": {"lattice_angstrom": [[12.113, 0.0, 0.0], [0.0, 12.113, 0.0], [0.0, 0.0, 12.113]], "sites_fractional": [["Lu", 0.9139, 0.5183, 0.2226], ["O", 0.741, 0.6143, 0.2026], ["O", 0.2681, 0.8059, 0.8712], ["O", 0.205, 0.5922, 0.4976], ["P", 0.679, 0.3347, 0.2936], ["O", 0.2933, 0.1035, 0.4492], ["O", 0.0625, 0.7954, 0.5693], ["P", 0.6472, 0.5679, 0.125], ["O", 0.9013, 0.8542, 0.6919], ["O", 0.6156, 0.3661, 0.3969], ["O", 0.7123, 0.0484, 0.7784], ["O", 0.0935, 0.7423, 0.9701], ["O", 0.8631, 0.0754, 0.2418], ["P", 0.5378, 0.8908, 0.0124], ["O", 0.0473, 0.519, 0.3385], ["P", 0.1473, 0.8203, 0.8845], ["O", 0.3373, 0.9244, 0.5306], ["P", 0.7427, 0.0973, 0.2606], ["O", 0.5109, 0.8205, 0.4828], ["O", 0.4078, 0.9691, 0.3369], ["O", 0.7126, 0.7844, 0.3206], ["O", 0.7277, 0.2111, 0.3193], ["O", 0.4495, 0.7374, 0.2426], ["O", 0.153, 0.164, 0.6205], ["P", 0.021, 0.8574, 0.6679], ["O", 0.5203, 0.3509, 0.8859], ["P", 0.6665, 0.6731, 0.7333], ["O", 0.2536, 0.798, 0.2194], ["O", 0.3501, 0.7244, 0.5897], ["O", 0.4622, 0.5629, 0.9772], ["O", 0.6849, 0.4816, 0.0441], ["O", 0.6735, 0.0139, 0.3201], ["P", 0.9631, 0.696, 0.991], ["P", 0.8445, 0.5301, 0.6408], ["O", 0.759, 0.4728, 0.5723], ["Lu", 0.2063, 0.4621, 0.3427], ["Lu", 0.3851, 0.9453, 0.8227], ["O", 0.6802, 0.1087, 0.1416], ["O", 0.5447, 0.5336, 0.1836], ["O", 0.1028, 0.9361, 0.1962], ["O", 0.626, 0.2306, 0.7528], ["Lu", 0.7962, 0.9044, 0.8501], ["O", 0.6587, 0.6007, 0.3991], ["O", 0.7929, 0.2464, 0.0477], ["P", 0.7395, 0.6648, 0.3331], ["Lu", 0.5134, 0.392, 0.0585], ["O", 0.408, 0.5532, 0.4804], ["O", 0.1305, 0.942, 0.9264], ["O", 0.2078, 0.3643, 0.2009], ["Lu", 0.0423, 0.108, 0.1852], ["Lu", 0.0214, 0.6584, 0.4542], ["O", 0.1992, 0.1741, 0.1152], ["P", 0.6192, 0.1187, 0.8156], ["O", 0.0856, 0.8031, 0.7732], ["O", 0.2582, 0.0168, 0.7341], ["P", 0.9138, 0.3079, 0.0458], ["O", 0.6273, 0.6744, 0.0473], ["O", 0.6007, 0.6317, 0.8436], ["O", 0.2333, 0.3081, 0.4361], ["O", 0.0791, 0.7759, 0.3313], ["P", 0.5983, 0.3572, 0.7882], ["P", 0.1512, 0.8579, 0.2765], ["O", 0.7824, 0.4043, 0.2753], ["O", 0.3192, 0.2085, 0.278], ["O", 0.0253, 0.0929, 0.011], ["O", 0.9162, 0.4555, 0.7099], ["O", 0.205, 0.9321, 0.3753], ["P", 0.1522, 0.075, 0.7005], ["P", 0.7377, 0.1307, 0.0274], ["O", 0.5645, 0.8809, 0.1323], ["O", 0.8083, 0.0394, 0.9926], ["O", 0.3168, 0.7287, 0.3976], ["O", 0.6064, 0.3181, 0.1929], ["O", 0.7762, 0.6, 0.7396], ["P", 0.3165, 0.9813, 0.4163], ["O", 0.4836, 0.7724, 0.9543], ["Lu", 0.8639, 0.4567, 0.8763], ["Lu", 0.5912, 0.4888, 0.525], ["O", 0.5042, 0.0757, 0.8056], ["P", 0.5373, 0.6561, 0.9534], ["O", 0.2928, 0.5915, 0.2471], ["P", 0.2338, 0.1997, 0.3772], ["O", 0.9483, 0.3019, 0.9261], ["O", 0.9484, 0.9919, 0.8428], ["O", 0.372, 0.2951, 0.0958], ["O", 0.9651, 0.6546, 0.109], ["P", 0.3352, 0.7052, 0.2685], ["O", 0.553, 0.4074, 0.6834], ["O", 0.1044, 0.1165, 0.8189], ["P", 0.4275, 0.8326, 0.5713], ["O", 0.6365, 0.907, 0.9405], ["O", 0.4597, 0.8634, 0.6852], ["O", 0.6941, 0.7906, 0.7512], ["O", 0.7093, 0.4012, 0.8245], ["O", 0.9775, 0.2666, 0.1431], ["O", 0.8913, 0.4312, 0.0648], ["O", 0.8886, 0.7925, 0.9658], ["Lu", 0.5629, 0.8743, 0.3064], ["O", 0.9112, 0.615, 0.5794], ["O", 0.9519, 0.6039, 0.9078], ["P", 0.2717, 0.2627, 0.1613], ["O", 0.5993, 0.6397, 0.6361], ["O", 0.8623, 0.6433, 0.3537], ["O", 0.4387, 0.9626, 0.99], ["P", 0.3211, 0.6393, 0.4947], ["O", 0.6386, 0.1547, 0.9466], ["O", 0.1248, 0.1557, 0.3389], ["P", 0.042, 0.04, 0.9032], ["O", 0.0692, 0.9788, 0.6594]]}, "structure_after_r2scan": {"lattice_angstrom": [[12.0, -0.232, 0.005], [-0.232, 12.315, -0.079], [0.005, -0.079, 12.025]], "sites_fractional": [["Lu", 0.9158, 0.5247, 0.2238], ["O", 0.7455, 0.6186, 0.2024], ["O", 0.2617, 0.8047, 0.8625], ["O", 0.2028, 0.5991, 0.5018], ["P", 0.6791, 0.3356, 0.2878], ["O", 0.3027, 0.1039, 0.4527], ["O", 0.0579, 0.8024, 0.5645], ["P", 0.6566, 0.568, 0.1191], ["O", 0.8934, 0.8611, 0.6834], ["O", 0.6086, 0.3657, 0.3874], ["O", 0.7083, 0.0499, 0.777], ["O", 0.0851, 0.7451, 0.9653], ["O", 0.864, 0.0851, 0.2429], ["P", 0.5314, 0.8817, 0.013], ["O", 0.0481, 0.5195, 0.3408], ["P", 0.1412, 0.8216, 0.8794], ["O", 0.344, 0.9267, 0.5316], ["P", 0.7424, 0.1026, 0.2618], ["O", 0.518, 0.8269, 0.4844], ["O", 0.4153, 0.9712, 0.3372], ["O", 0.7151, 0.7848, 0.3224], ["O", 0.7262, 0.216, 0.3178], ["O", 0.4498, 0.7354, 0.239], ["O", 0.1602, 0.1666, 0.6248], ["P", 0.0149, 0.8635, 0.6631], ["O", 0.5044, 0.3378, 0.8752], ["P", 0.6606, 0.6714, 0.7289], ["O", 0.2558, 0.8004, 0.2191], ["O", 0.3556, 0.7289, 0.5901], ["O", 0.4638, 0.5517, 0.9759], ["O", 0.7051, 0.4893, 0.0368], ["O", 0.6755, 0.0181, 0.3236], ["P", 0.9529, 0.7, 0.9898], ["P", 0.8398, 0.5284, 0.6472], ["O", 0.7544, 0.4752, 0.5709], ["Lu", 0.2065, 0.4612, 0.3503], ["Lu", 0.3829, 0.9472, 0.8254], ["O", 0.6794, 0.1078, 0.142], ["O", 0.5546, 0.5247, 0.1755], ["O", 0.1039, 0.9347, 0.1994], ["O", 0.6276, 0.2289, 0.7485], ["Lu", 0.7888, 0.9051, 0.8454], ["O", 0.6557, 0.6017, 0.3968], ["O", 0.8045, 0.2414, 0.0556], ["P", 0.74, 0.6677, 0.3345], ["Lu", 0.5174, 0.3865, 0.0489], ["O", 0.4029, 0.5579, 0.4752], ["O", 0.1326, 0.9416, 0.9248], ["O", 0.2184, 0.3607, 0.2094], ["Lu", 0.0451, 0.105, 0.1904], ["Lu", 0.0219, 0.6585, 0.4583], ["O", 0.2044, 0.1715, 0.1203], ["P", 0.6193, 0.1216, 0.8161], ["O", 0.0739, 0.8082, 0.7697], ["O", 0.2589, 0.0167, 0.7323], ["P", 0.9277, 0.3056, 0.0472], ["O", 0.6305, 0.6709, 0.0444], ["O", 0.5931, 0.6358, 0.841], ["O", 0.2434, 0.307, 0.4417], ["O", 0.0814, 0.7738, 0.3319], ["P", 0.5872, 0.3506, 0.7804], ["P", 0.1532, 0.8579, 0.2775], ["O", 0.7836, 0.4085, 0.2757], ["O", 0.3278, 0.2083, 0.2824], ["O", 0.0272, 0.0868, 0.0143], ["O", 0.9007, 0.4535, 0.7215], ["O", 0.21, 0.9327, 0.3766], ["P", 0.1555, 0.0767, 0.7014], ["P", 0.7407, 0.1312, 0.0288], ["O", 0.5726, 0.878, 0.1299], ["O", 0.8029, 0.0382, 0.9901], ["O", 0.3192, 0.7327, 0.3979], ["O", 0.6138, 0.316, 0.1811], ["O", 0.7693, 0.6029, 0.7387], ["P", 0.3236, 0.9836, 0.4176], ["O", 0.4748, 0.7594, 0.9662], ["Lu", 0.8497, 0.4541, 0.891], ["Lu", 0.5857, 0.4857, 0.5196], ["O", 0.5008, 0.0806, 0.8156], ["P", 0.534, 0.6505, 0.9547], ["O", 0.2826, 0.5956, 0.2485], ["P", 0.2423, 0.1989, 0.3833], ["O", 0.9502, 0.3037, 0.924], ["O", 0.9487, 0.9873, 0.8437], ["O", 0.3782, 0.2932, 0.0984], ["O", 0.9578, 0.6629, 0.1092], ["P", 0.3326, 0.7072, 0.2672], ["O", 0.5443, 0.3947, 0.6729], ["O", 0.1083, 0.1147, 0.822], ["P", 0.433, 0.8388, 0.5725], ["O", 0.6217, 0.9005, 0.9287], ["O", 0.4639, 0.8713, 0.6878], ["O", 0.6897, 0.7884, 0.7422], ["O", 0.6931, 0.4061, 0.824], ["O", 0.9962, 0.2632, 0.1387], ["O", 0.9065, 0.4257, 0.0731], ["O", 0.8795, 0.7927, 0.9626], ["Lu", 0.5673, 0.8746, 0.3063], ["O", 0.9189, 0.6072, 0.5892], ["O", 0.9374, 0.6052, 0.9097], ["P", 0.2784, 0.2606, 0.1676], ["O", 0.5907, 0.6329, 0.6331], ["O", 0.8626, 0.6474, 0.3594], ["O", 0.4295, 0.9478, 0.998], ["P", 0.3215, 0.6451, 0.4943], ["O", 0.6454, 0.1628, 0.9462], ["O", 0.1315, 0.1518, 0.3458], ["P", 0.0444, 0.0364, 0.9048], ["O", 0.0677, 0.9832, 0.6571]]}, "run_times": ["r²SCAN and HSE06 on the channel's crystal in our DFT code (4 atoms): 11 s on 16 vCPUs (Intel Xeon).", "melt, quench and vibrations of the glass with PET-MAD, 6 runs (109 atoms): 2,898 to 3,067 s each on 4 vCPUs (AMD EPYC).", "r²SCAN relaxation of the glass in our DFT code, 6 runs (109 atoms): 310 to 985 s each on 16 vCPUs (Intel Xeon).", "levels of the glass in our DFT code, once with HSE06 and twice with dielectric-dependent PBE0, 6 runs (109 atoms): 480 to 812 s each on 16 vCPUs (Intel Xeon).", "melt and quench of the insulator on the channel with PET-MAD, 10 runs (292 atoms): 722 to 2,071 s each on 16 vCPUs (AMD EPYC, Intel Xeon).", "r²SCAN relaxation of the stack in our DFT code, 10 runs (382 atoms): 522 to 1,397 s each on 16 vCPUs (Intel Xeon)."]}